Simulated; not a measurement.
{"formula": "Ti8AgZn3", "space_group": "P4/mmm", "property": "optical response and colour of a metal", "method": {"name": "r²SCAN", "program": "dft", "known_error": "In our tests on 21 metals, its reflectance near 633 nm missed the measured one by 4 percentage points in the median, but by 19 to 28 in copper, TiN and AuAl₂, and in an earlier test by 38 in VN."}, "notes": ["The spectrum is that of independent particles, without local fields or spin–orbit coupling. The free electrons' damping isn't calculated, but taken as 0.1 eV. The transitions between bands are smeared by 0.1 eV, and their lifetimes, which would smooth peaks and dips, are left out.", "A reflectance is a flat surface's at normal incidence, and the colour is that of its mirror reflection in daylight. They and ε are means over polarisations. The film is free-standing and has that mean ε, and the sunlight is AM1.5G. The sphere is far smaller than the wavelength, and a value for a range is a mean over photon energy.", "The lowest plasmon is taken as the first energy at which ε₁ rises through zero with an ε₂ under 2, or under 5 if that zero is sharp. The strongest peak of energy loss can lie far higher. Over 8 eV ε₁ often grazes zero, so the plasmon can be many eV wide, and another zero could have counted. Its energy hasn't been tested against measurement."], "values": {"unscreened_plasma_energy_of_free_electrons_eV": 3.07, "least_unscreened_plasma_energy_over_polarisations_eV": 2.41, "polarisation_of_plasmon_and_onset": "across c", "lowest_plasmon_eV": 15.12, "interband_onset_eV": null, "reflectance_percent": {"450 nm": 56, "550 nm": 59, "633 nm": 61, "650 nm": 60}, "permittivity_at_633_nm": {"ε1": 0.6, "ε2": 33}, "interband_ε2": {"0.5 eV": 31, "0.75 eV": 21, "1 eV": 32, "1.25 eV": 31, "1.5 eV": 33, "2 eV": 31, "3 eV": 11, "5 eV": 5.0}, "colour_CIELAB": {"L*": 82, "a*": 0, "b*": 4, "C*": 4}, "sunlight_absorbed_by_an_opaque_piece_percent": 42, "daylight_through_a_10_nm_film_percent": 17, "width_of_hyperbolic_range_eV": 0.0, "absorption_of_a_small_sphere_in_water_um2_per_um3": {"400 to 700 nm": 15, "700 to 1350 nm": 3.8}, "mean_interband_ε2_from_800_to_2500_nm": 29}, "structure": {"cell": {"a": 3, "c": 21.769}, "sites": [["Ti", "2g", 0, 0, 0.1749], ["Ti", "2g", 0, 0, 0.3348], ["Ti", "2h", 0.5, 0.5, 0.0908], ["Ti", "2h", 0.5, 0.5, 0.4196], ["Ag", "1a", 0, 0, 0], ["Zn", "1b", 0, 0, 0.5], ["Zn", "2h", 0.5, 0.5, 0.255]], "relaxed_in": "r²SCAN", "starting_structure": "a guess, made by putting other elements into another crystal's structure, and relaxing or resizing it with learned potentials"}, "ground_state": {"method": "r²SCAN", "program": "dft", "energy_above_hull_meV_per_atom": 1, "magnetic_order": "none"}, "notes_on_the_results": {"notes": ["The free electrons' plasma energy is 3.07 eV (3.3 across c and 2.4 along c). The plasmon is given for light polarised across c, where the crystal conducts best. That polarisation's ε₁ first rises through zero at 0.67 eV, but with an ε₂ of 21 that is too damped to count as a plasmon. The lowest zero that is sharp, or has little loss, is the plasmon at 15.12 eV. By axis, the lowest plasmons are: none under 8 eV (a zero at 0.67 eV is too damped) across c and 6.90 eV (a zero at 0.61 eV is too damped) along c.", "Up to 8 eV, the mean ε₂ of the transitions between bands has local peaks of 34 at 1.1 eV and 8.6 at 6.0 eV. For light polarised across c, the ε₂ of the transitions between bands is already over 1 at 0.3 eV, the lowest energy that is looked at, so no onset is given. A clear window, in which it stays under 1 just above the plasmon, is looked for only where the plasmon lies under 5 eV.", "At 633 nm, by axis, ε is 2.5 + 37i across c and −3.1 + 23i along c. Depending on the polarisation, it reflects 62% across c and 59% along c, a contrast of 4 points by the unrounded values.", "Between 0.5 and 5 eV, a small sphere of it in water absorbs with its most prominent peak at 4.88 eV, where its cross-section for each volume is 94 μm² per μm³ and ε is −3.6 + 5.2i for the polarisation that absorbs most. The sphere's plasmon needs ε₁ near −3.5 and a small ε₂.", "From 6.91 eV to 7.41 eV, ε₁ is negative for one polarisation and positive for another, and that is the widest of several such stretches. But to count as hyperbolic it has to be larger in size than ε₂ in both, and no such range is 0.05 eV wide. Within that stretch it comes nearest at 7.12 eV, where ε is −2.2 + 5.8i across c and 1.6 + 5.1i along c."]}, "run_times": {"this_property": ["r²SCAN single point with independent-particle optics (12 atoms, 288 k-points, 144-point k-mesh for the optics, 177 bands, k·p interpolation between the k-points): 2.5 min on 4 vCPUs (AMD EPYC)."]}}